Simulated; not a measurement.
{"material": "amorphous Hf₅₈Ti₂₁Si₁₁Y₁₀ oxide", "nominal_atomic_percent": {"Hf": 19.66, "O": 66.1, "Si": 3.73, "Ti": 7.12, "Y": 3.39}, "how_its_cells_were_made": "The learned potential PET-MAD-S 1.6 cooled 6 melts of about 101 atoms (starting temperature 4000 to 4500 K) at 87 to 98 K/ps, with its pressure corrected to DFT's, to 45% of their starting temperature, and then to 300 K in a few ps. VASP, in r²SCAN+rVV10 without spin, then relaxed each glass's atoms and volume at 0 K. Springs kept the hot anions from pairing. So fast a quench leaves more disorder than a real glass has, and the composition may really crystallise or unmix.", "cell": "Number 6 of 6. One cell's values scatter about the glass's.", "atoms_in_the_cell": {"Hf": 20, "O": 65, "Si": 4, "Ti": 7, "Y": 2}, "structure": {"method": "A learned potential's quench, last relaxed in r²SCAN+rVV10 by our DFT code.", "cubic_cell_side_angstrom": 10.642, "positions_angstrom": {"Hf": [[1.38, 6.92, 4.91], [6.42, 0.8, 0.55], [8.2, 10.55, 2.95], [6.95, 4.92, 1.07], [10.03, 7.37, 1.97], [3.02, 8.36, 2.58], [4.51, 4.8, 8.88], [1.71, 7.09, 10.34], [3.1, 10.64, 5.21], [3.21, 10.11, 10.36], [5.01, 0.93, 8.12], [6.75, 6.89, 8.43], [0.69, 8.98, 7.7], [5.74, 8.09, 0.76], [10.6, 1.88, 4.74], [9.0, 7.42, 6.15], [9.28, 4.53, 3.24], [1.48, 3.67, 10.36], [7.28, 3.26, 8.93], [1.44, 5.22, 7.46]], "O": [[4.43, 1.29, 0.78], [8.64, 6.36, 7.82], [6.36, 2.77, 5.18], [5.03, 7.34, 5.24], [9.34, 9.02, 7.6], [3.1, 0.77, 8.9], [6.86, 1.04, 9.24], [1.28, 7.91, 1.58], [5.17, 9.93, 10.06], [1.81, 10.38, 6.74], [7.16, 9.09, 4.26], [2.55, 7.18, 6.62], [7.21, 7.9, 10.04], [6.38, 6.65, 2.14], [8.1, 5.02, 9.96], [1.95, 1.06, 3.88], [1.99, 8.88, 9.35], [6.86, 9.72, 1.5], [0.38, 3.37, 3.38], [10.25, 0.78, 3.0], [9.08, 2.38, 9.59], [8.4, 0.99, 4.82], [2.25, 10.38, 1.53], [7.95, 2.43, 7.18], [9.27, 8.94, 2.71], [3.55, 3.54, 10.26], [7.95, 6.58, 4.54], [1.48, 5.24, 0.94], [4.29, 9.24, 6.76], [3.5, 4.5, 7.15], [0.1, 8.36, 5.65], [4.95, 10.49, 4.6], [2.37, 8.93, 4.38], [0.38, 2.03, 0.58], [6.61, 3.03, 0.23], [4.97, 8.48, 2.7], [6.4, 4.91, 8.04], [9.05, 3.42, 1.51], [10.59, 5.94, 6.2], [8.72, 5.87, 1.78], [10.25, 1.32, 6.68], [2.78, 6.58, 3.37], [6.54, 0.17, 6.89], [0.3, 0.17, 8.77], [10.21, 7.26, 10.58], [1.54, 3.06, 8.38], [7.02, 8.07, 6.8], [5.25, 2.83, 8.51], [2.47, 2.69, 1.63], [3.96, 3.3, 4.17], [2.01, 4.9, 5.29], [8.54, 0.86, 1.0], [4.83, 3.85, 1.9], [5.53, 5.88, 10.4], [3.62, 8.04, 0.49], [3.95, 1.57, 6.45], [7.14, 4.19, 3.06], [4.73, 6.91, 7.97], [6.52, 1.48, 2.66], [2.58, 5.59, 9.23], [0.63, 6.98, 8.43], [9.03, 3.37, 4.97], [0.06, 4.69, 9.2], [0.06, 6.11, 3.45], [1.59, 2.42, 5.9]], "Si": [[4.14, 7.6, 6.62], [7.85, 2.36, 5.57], [9.37, 2.19, 0.53], [3.99, 2.81, 0.99]], "Ti": [[1.28, 1.14, 2.18], [5.83, 2.96, 3.44], [1.23, 1.34, 7.69], [6.4, 7.39, 3.86], [6.02, 9.56, 5.75], [9.56, 6.04, 9.39], [3.25, 3.25, 5.83]], "Y": [[2.27, 4.52, 3.05], [8.75, 0.45, 8.1]]}}, "density": {"method": "The volume that VASP's r²SCAN+rVV10 gave after the learned potential's quench.", "known_error": "It was 4% from the measured density (root mean square) in 45 oxide glasses and dense films.", "g_per_cm3": 7.21}, "thermal_conductivity": {"method": "Calculated by the harmonic theory of Allen and Feldman, in r²SCAN+rVV10 without spin, by our plane-wave PAW DFT code. That relaxed the cell's atoms again at its volume, to 0.003 eV/Å, and found its force constants by perturbation theory, at 500 eV and Γ. They were interpolated to 4×4×4 wavevectors, with the long-ranged forces of the Born charges. A mode's diffusivity sums its couplings to the others by the heat flux, and we gave that sum's delta function a Gaussian's standard deviation of 1.2 meV, which is four spacings of the lower half of the modes. The modes have Bose–Einstein statistics, and the structure is frozen at every temperature. Anharmonicity, the long free paths of sound waves, any electrons' heat and a film's interfaces are left out.", "known_error": "It usually reads low, and it failed its check on films. For about 55 bulk oxide glasses at room temperature, it gave a median 0.8 of the measured value, and 0.65 to 1.1 for eight in ten. About a quarter of those were measured as diffusivities, which we multiplied by our own heat capacities. For 19 oxide and nitride films the median was 0.8 too, but that range was 0.5 to 1.6, and it predicted the changes between one laboratory's films no better than assuming none. In–Zn and In–Ga–Zn oxides read 0.45 to 0.75, and no oxide of Hf or Zr could be checked. Other temperatures are nearly unchecked, and the cold values can be much lower still, as Si₃N₄'s was at 100 K.", "cautions": ["Some of these results are doubtful; see the notes after them."], "at_300_k_w_per_m_k": 0.819, "along_x_y_and_z_at_300_k_w_per_m_k": [0.824, 0.779, 0.853], "by_temperature_w_per_m_k": {"100 K": 0.392, "150 K": 0.548, "200 K": 0.668, "250 K": 0.755, "300 K": 0.819, "400 K": 0.9, "500 K": 0.946, "600 K": 0.975}, "notes_on_the_results": {"cautions": ["In this cell, some interpolated modes away from Γ are imaginary, and are left out."]}}, "dielectric_response": {"method": "Perturbation theory in r²SCAN+rVV10 by our DFT code, on a shifted 2×2×2 mesh, with the ions' part from the harmonic modes at Γ. One soft mode can dominate that part in a cell.", "known_error": "These weren't themselves checked against measurements. In 356 oxide cells both constants were a median 2% above those of a method in VASP, whose static constant erred by about 25% against measured oxides. That one was 1.6 to 1.8 times too high for five of nine films with much La or Zr, and only 0.4 to 0.6 of the four highest measured constants, those of Nb₂O₅, SrTa₂O₆, LaLuO₃ and a bismuth borate.", "electronic_dielectric_constant": 4.27, "static_dielectric_constant": 38.6, "mean_born_charges_e": {"Hf": 4.98, "O": -2.39, "Si": 3.63, "Ti": 4.74, "Y": 3.97}}, "run_times": ["r²SCAN+rVV10 relaxation, perturbation theory with a field and Allen–Feldman sums in our DFT code (98 atoms): 763 s on 16 vCPUs (AMD EPYC)."]}